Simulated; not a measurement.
{"formula": "C7H6AgF3N4O3S", "space_group": "P2_1", "property": "surface energy and band edges", "of": {"face": "(1 1 0)", "terminations": ["H, with H at 0.12 Å, CON (out of CONHF) at 0.70 Å, half a plane of H at 0.85 Å and CON at 1.52 Å beneath it as cut", "F, with half a plane of H at 0.25 Å, HF (out of CONHF) at 0.42 Å, F at 0.59 Å, C2NH at 0.75 Å and C at 1.33 Å beneath it as cut"]}, "method": {"name": "r²SCAN+rVV10 on a slab", "program": "dft"}, "notes": ["The cut isn't flat, but goes round some atoms.", "The cut breaks only hydrogen bonds, 1.9 H···O (1.83 Å) per nm², for the two new faces together.", "The slab's two sides differ, so its energy and stress are their means, and any pair of numbers is in the order of the terminations.", "The slab is bare and stoichiometric. A learned potential (PET-OMat) chose its cut.", "The remaining notes are on the crystal's structure and ground state.", "r²SCAN+rVV10 puts Cu's and Ag's filled d levels too high, so such a compound's gap is typically 0.6 to 1.1 eV too narrow, and can close."], "caution": "Some of these results are doubtful; see the notes after them.", "values": {"mean_surface_energy_J_per_m2": null, "ionisation_energy_eV": null, "electron_affinity_eV": null}, "structure": {"cell": {"a": 8.517, "b": 6.419, "c": 9.996, "beta": 90.56}, "sites": [["Ag", "2a", -0.0119, -0.0185, 0.2642], ["C", "2a", 0.0569, 0.4678, 0.1666], ["C", "2a", 0.0773, 0.4719, 0.4232], ["C", "2a", 0.0051, 0.9586, 0.6993], ["C", "2a", 0.0274, 0.964, 0.9549], ["C", "2a", 0.2123, 0.492, 0.1292], ["C", "2a", 0.162, -0.052, 0.6628], ["C", "2a", 0.4672, 0.3191, 0.7107], ["O", "2a", 0.2904, -0.0235, 0.1681], ["O", "2a", 0.4599, 0.669, 0.8397], ["O", "2a", 0.391, 0.1542, 0.3678], ["N", "2a", 0.0696, 0.4838, 0.9421], ["N", "2a", 0.022, 0.9731, 0.4746], ["N", "2a", 0.2151, 0.4998, -0.0046], ["N", "2a", 0.1668, -0.0436, 0.5288], ["H", "2a", 0.2023, 0.478, 0.4409], ["H", "2a", 0.1518, 0.949, 0.9735], ["H", "2a", 0.3084, 0.538, 0.9369], ["H", "2a", 0.3188, 0.5036, 0.1874], ["H", "2a", 0.268, -0.066, 0.7221], ["H", "2a", 0.2615, -0.0086, 0.4708], ["S", "2a", 0.4259, 0.0567, 0.2401], ["F", "2a", 0.3371, 0.3667, 0.641], ["F", "2a", 0.4437, 0.6954, 0.3653], ["F", "2a", 0.4249, 0.2109, 0.8194]], "relaxed_in": "r²SCAN+rVV10", "starting_structure": "a measured one from the Crystallography Open Database", "slab": {"atoms": 200, "thickness_A": 20.5, "surface_cell": {"a": 10.0, "b": 10.67, "gamma": 89.6}}}, "ground_state": {"method": "r²SCAN+rVV10", "program": "dft", "energy_above_hull_meV_per_atom": 297, "magnetic_order": "none"}, "notes_on_the_results": {"notes": ["As cut, the slab has an electric field inside, from a polar cut or from charge that passes between its sides, and it wasn't relaxed. Another termination of this face needn't have one. Such a field tilts a slab's levels, and makes its energy depend on its thickness. So its figures are unreliable, and none is given as a value.", "The remaining notes are on the crystal's structure and ground state.", "The crystal's relaxation moved far from the starting structure.", "Its volume ends 7% smaller than in the measured structure from which it began. The calculation leaves out thermal and zero-point expansion."], "on_the_method": {"known_error": "None applies, since it gives no value."}}, "run_times": {"this_property": ["The learned potential PET-OMat, first guess at the structure, which DFT may not use (50 atoms): 35 s on 4 vCPUs (AMD EPYC).", "The learned potential PET-OMat, screening and relaxations of candidate slabs, 8 runs: from 10 s (at most 128 atoms) to 23 min (at most 200 atoms, 8 faces) on 16 vCPUs, summing to 69 min.", "r²SCAN+rVV10 single point, 17 runs: from 12 s (50 atoms, 32 k-points) to 14 min (300 atoms, 18 k-points, cell with vacuum) on 16 vCPUs, summing to 34 min.", "r²SCAN+rVV10 relaxation in a fixed cell, 4 runs (6 k-points, cell with vacuum): from 1.7 min (100 atoms, 15 steps) to 2.4 min (150 atoms, 17 steps) on 16 vCPUs (AMD EPYC), summing to 8.1 min.", "r²SCAN+rVV10 single point with band energies, 4 runs: from 9 s (50 atoms, 12 k-points, bands at 1 k-point) to 2.0 min (150 atoms, 12 k-points, bands at 14 k-points, cell with vacuum) on 16 vCPUs (AMD EPYC), summing to 4.2 min.", "HSE06 single point with band energies (50 atoms, 12 k-points, bands at 3 k-points): 38 s on 16 vCPUs (AMD EPYC).", "HSE06 single point, 2 runs (100 atoms, cell with vacuum): 31 s (2 k-points) and 80 s (4 k-points) on 16 vCPUs (AMD EPYC).", "Together these used 31 vCPU-hours.", "These runs were for 6 cuts of its faces together."]}}